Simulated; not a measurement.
{"formula": "Ti2AlO", "space_group": "P6_3/mmc", "property": "optical response and colour of a metal", "method": {"name": "r²SCAN", "program": "dft", "known_error": "In our tests on 21 metals, its reflectance near 633 nm missed the measured one by 4 percentage points in the median, but by 19 to 28 in copper, TiN and AuAl₂, and in an earlier test by 38 in VN."}, "notes": ["The spectrum is that of independent particles, without local fields or spin–orbit coupling. The free electrons' damping isn't calculated, but taken as 0.1 eV. The transitions between bands are smeared by 0.1 eV, and their lifetimes, which would smooth peaks and dips, are left out.", "A reflectance is a flat surface's at normal incidence, and the colour is that of its mirror reflection in daylight. They and ε are means over polarisations. The film is free-standing and has that mean ε, and the sunlight is AM1.5G. The sphere is far smaller than the wavelength, and a value for a range is a mean over photon energy.", "The lowest plasmon is taken as the first energy at which ε₁ rises through zero with an ε₂ under 2, or under 5 if that zero is sharp. The strongest peak of energy loss can lie far higher. Over 8 eV ε₁ often grazes zero, so the plasmon can be many eV wide, and another zero could have counted. Its energy hasn't been tested against measurement."], "values": {"unscreened_plasma_energy_of_free_electrons_eV": 2.91, "least_unscreened_plasma_energy_over_polarisations_eV": 2.34, "polarisation_of_plasmon_and_onset": "across c", "lowest_plasmon_eV": 15.83, "interband_onset_eV": null, "reflectance_percent": {"450 nm": 55, "550 nm": 54, "633 nm": 54, "650 nm": 55}, "permittivity_at_633_nm": {"ε1": 10, "ε2": 22}, "interband_ε2": {"0.5 eV": 31, "0.75 eV": 28, "1 eV": 23, "1.25 eV": 27, "1.5 eV": 29, "2 eV": 24, "3 eV": 11, "5 eV": 9.1}, "colour_CIELAB": {"L*": 78, "a*": 1, "b*": 0, "C*": 1}, "sunlight_absorbed_by_an_opaque_piece_percent": 46, "daylight_through_a_10_nm_film_percent": 19, "width_of_hyperbolic_range_eV": 0.0, "absorption_of_a_small_sphere_in_water_um2_per_um3": {"400 to 700 nm": 15, "700 to 1350 nm": 4.3}, "mean_interband_ε2_from_800_to_2500_nm": 28}, "structure": {"cell": {"a": 2.892, "c": 14.132}, "sites": [["Ti", "4f", "1/3", "2/3", 0.5937], ["Al", "2c", "1/3", "2/3", 0.25], ["O", "2a", 0, 0, 0]], "relaxed_in": "r²SCAN", "starting_structure": "a calculated one, made by putting other elements into a structure from the Materials Project or the Crystallography Open Database and relaxing it with the learned potential PET-OMat"}, "ground_state": {"method": "r²SCAN", "program": "dft", "energy_above_hull_meV_per_atom": 64, "magnetic_order": "none"}, "notes_on_the_results": {"notes": ["The free electrons' plasma energy is 2.91 eV (3.2 across c and 2.3 along c). The plasmon is given for light polarised across c, where the crystal conducts best. That polarisation's ε₁ first rises through zero at 0.54 eV, but with an ε₂ of 34 that is too damped to count as a plasmon. The lowest zero that is sharp, or has little loss, is the plasmon at 15.83 eV.", "Up to 8 eV, the mean ε₂ of the transitions between bands has local peaks of 31 at 1.4 eV, 26 at 2.1 eV, 10 at 4.4 eV and 12 at 5.2 eV. For light polarised across c, the ε₂ of the transitions between bands is already over 1 at 0.3 eV, the lowest energy that is looked at, so no onset is given. A clear window, in which it stays under 1 just above the plasmon, is looked for only where the plasmon lies under 5 eV.", "At 633 nm, by axis, ε is 17 + 28i across c and −4.8 + 11i along c.", "Between 0.5 and 5 eV, a small sphere of it in water absorbs with its most prominent peak at 4.80 eV, where its cross-section for each volume is 54 μm² per μm³ and ε is −0.26 + 7.3i. The sphere's plasmon needs ε₁ near −3.5 and a small ε₂.", "From 2.24 eV to 3.60 eV, ε₁ is negative for one polarisation and positive for another, and that is the widest of several such stretches. But to count as hyperbolic it has to be larger in size than ε₂ in both, and no such range is 0.05 eV wide. Within that stretch it comes nearest at 3.03 eV, where ε is −3.4 + 12i across c and 2.5 + 9.1i along c."]}, "run_times": {"this_property": ["r²SCAN single point with independent-particle optics (8 atoms, 675 k-points, 53 empty bands): 3.2 min on 4 vCPUs (AMD EPYC)."]}}